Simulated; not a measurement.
{"formula": "Tl2AcPu3O12", "space_group": "C2/m", "property": "electric field gradients and quadrupole couplings", "method": {"name": "r²SCAN+U (U = 1 eV on Pu)", "program": "dft", "known_error": "In our tests on 74 crystals, none a known magnet or with a U, 83 quadrupole couplings lay typically 10% from the measured ones, but small ones can be far off, and in four salts with nearly degenerate d orbitals Fe's Mössbauer splittings were mostly 1.6 to 3 times too large."}, "notes": ["The gradients are for atoms at rest. Vzz is the tensor's principal value of largest size. A coupling is the size of eQVzz/h, for the isotope's tabulated quadrupole moment Q (Stone, IAEA, INDC(NDS)-0833, 2021). A site's number counts its element's sites in the structure's order.", "Spin–orbit coupling is left out, which can move the gradients at and beside Tl and Pu. In our tests it moved some heavy elements' by next to nothing, and Bi's in Bi₂Se₃ by over half.", "We haven't compared a gradient at Tl and Ac with measurement, so the known error doesn't cover it.", "The remaining notes are on the crystal's structure and ground state.", "With spin–orbit coupling a gap in r²SCAN+U is usually too narrow, so it needn't be nearer the real one than the gap without.", "r²SCAN+U can choose the wrong magnetic order, or give one to a crystal that really has none.", "With a U, an order of the f orbitals can distort a crystal far more than it really does."], "caution": "Some of these results are doubtful; see the notes after them.", "structure": {"cell": {"a": 11.952, "b": 8.101, "c": 7.114, "beta": 115.81}, "sites": [["Tl", "4i", 0.3826, 0, 0.5961], ["Ac", "2a", 0, 0, 0], ["Pu", "2c", 0, 0, 0.5], ["Pu", "4e", 0.25, 0.25, 0], ["O", "4i", 0.1393, 0, 0.4473], ["O", "4i", 0.2422, 0, 0.1015], ["O", "8j", 0.0701, 0.1734, 0.7381], ["O", "8j", 0.1512, 0.2938, 0.1309]], "relaxed_in": "r²SCAN+U (U = 1 eV on Pu)", "starting_structure": "a calculated one from the Alexandria database"}, "values": {"sites": {"Tl": {"Vzz_1e21_V_per_m2": -8.33, "asymmetry": 0.57}, "Ac": {"Vzz_1e21_V_per_m2": -29.5, "asymmetry": 0.34}, "Pu1": {"Vzz_1e21_V_per_m2": null}, "Pu2": {"Vzz_1e21_V_per_m2": null}, "O1": {"Vzz_1e21_V_per_m2": 6.16, "asymmetry": 0.17, "Vzz_axis": "towards a neighbouring Pu", "isotope": "17O", "quadrupole_coupling_size_MHz": 3.81, "highest_NQR_line_MHz": 1.14}, "O2": {"Vzz_1e21_V_per_m2": -4.95, "asymmetry": 0.71, "Vzz_axis": "at 71° to its shortest bond (to Pu)", "isotope": "17O", "quadrupole_coupling_size_MHz": 3.06, "highest_NQR_line_MHz": 0.85}, "O3": {"Vzz_1e21_V_per_m2": 4.6, "asymmetry": 0.68, "Vzz_axis": "towards a neighbouring Pu", "isotope": "17O", "quadrupole_coupling_size_MHz": 2.85, "highest_NQR_line_MHz": 0.794}, "O4": {"Vzz_1e21_V_per_m2": 5.05, "asymmetry": 0.29, "Vzz_axis": "towards a neighbouring Pu", "isotope": "17O", "quadrupole_coupling_size_MHz": 3.13, "highest_NQR_line_MHz": 0.924}}}, "ground_state": {"method": "r²SCAN+U", "program": "dft", "energy_above_hull_meV_per_atom": 158, "magnetic_order": "ferrimagnetic", "kind_of_order_is_decided_in_this_method": false}, "notes_on_the_results": {"notes": ["In 10²¹ V/m², Vzz comes out as +87.7 (asymmetry 0.55) at Pu1 and +101 (asymmetry 0.68) at Pu2. That isn't given as a value, since the f shell may be partly filled, and this calculation can't be relied on for which of its orbitals are filled.", "By Löwdin's projections, O1's p orbital along the axis of Vzz holds 1.42 electrons, and the two across it 1.58 each on average; O2's p orbital along the axis of Vzz holds 1.68 electrons, and the two across it 1.54 each on average; O4's p orbital along the axis of Vzz holds 1.42 electrons, and the two across it 1.56 each on average. These counts move charge from anions to cations, so they compare only between sites with like neighbours, and to about 0.03 electron. In our tests an imbalance of under 0.2 electron followed the gradient poorly.", "The gradients are those of the magnetic state, whose order, uneven filling of the orbitals or slight distortion can give a site a gradient or an asymmetry that the structure's symmetry forbids. Where it makes a site's atoms differ, the largest is given. Vzz runs from +4.26 to +4.60 at O3 and from +97 to +101 at Pu2. An NQR line leaves out the hyperfine field of that order, which would split it.", "The remaining notes are on the crystal's structure and ground state.", "The crystal's relaxation began in space group R-3m with 18 atoms in the primitive cell, and didn't keep that symmetry.", "The ground state's moments on plutonium are the spins alone, without the orbital moments that spin–orbit coupling brings. The real moments on plutonium, and their order, may be quite different, or they may vanish.", "The magnetic order is undecided, since the lowest states are too close to rank with confidence.", "The gap depends on the order: in r²SCAN+U and on the same k-points, another state, with opposed spins and no net moment, has a gap that is 0.05 eV wider.", "The electrons with a U may settle in several states, and this is the lowest that a search found in this cell."]}, "run_times": {"this_property": ["r²SCAN+U single point with electric field gradients (18 atoms, 144 k-points, spin-polarised): 75 s on 16 vCPUs (Intel Xeon).", "r²SCAN+U single point (18 atoms, 144 k-points, spin-polarised): 72 s on 16 vCPUs (Intel Xeon).", "Together these used 39 vCPU-minutes."]}}